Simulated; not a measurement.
{"formula": "CaSi2B2O8", "space_group": "Pnma", "property": "relaxed structure and ground state", "method": {"name": "PBE+D3", "program": "dft", "in_general": "The crystal is relaxed with density functional theory in a plane-wave PAW code, using PBE+D3, with spin. That is PBE, a GGA functional, with the D3(BJ) correction for dispersion forces. DFT starts from a learned potential's guess (PET-MAD or PET-OMat) where that lies near the starting structure, and from the starting structure too where the guess goes far. A few collinear magnetic orders are tried wherever a moment survives, and the relaxation keeps the starting symmetry unless such an order lowers it. All this is at 0 K, for perfectly ordered crystals, without zero-point energy, spin–orbit coupling or a Hubbard U."}, "values": {"volume_Å3_per_atom": 10.57, "density_g_per_cm3": 2.97, "formation_energy_eV_per_atom": -2.806, "band_gap_eV": 5.8, "least_direct_gap_eV": 5.8, "magnetic_order": "none"}, "structure": {"cell": {"a": 8.047, "b": 7.761, "c": 8.799}, "sites": [["Ca", "4c", 0.1159, 0.25, 0.0764], ["Si", "8d", 0.0523, 0.0558, 0.6924], ["B", "8d", 0.2425, 0.0798, 0.4195], ["O", "4c", 0.3188, 0.25, 0.4292], ["O", "4c", 0.4826, 0.25, 0.8371], ["O", "8d", 0.1017, 0.08, 0.3136], ["O", "8d", 0.1254, 0.0432, 0.8658], ["O", "8d", 0.1938, 0.0033, 0.5679]], "relaxed_in": "PBE+D3", "starting_structure": "a measured one from the Crystallography Open Database", "before_relaxation": {"space_group": "Pnma", "cell": {"a": 8.037, "b": 7.722, "c": 8.757}, "sites": [["Ca", "4c", 0.1145, 0.25, 0.0765], ["Si", "8d", 0.0533, 0.0557, 0.6925], ["B", "8d", 0.2411, 0.0794, 0.4192], ["O", "4c", 0.3162, 0.25, 0.4282], ["O", "4c", 0.4863, 0.25, 0.836], ["O", "8d", 0.1004, 0.0782, 0.3135], ["O", "8d", 0.1263, 0.0423, 0.865], ["O", "8d", 0.1929, 0.0032, 0.568]]}}, "measured": ["Measured at 298 K: a = 8.037 Å, b = 7.722 Å and c = 8.757 Å (Sugiyama and Takéuchi, Zeitschrift für Kristallographie 173, 293, 1985; COD 9011472). The relaxed volume is 1.1% larger. In the measured cell, the relaxed fractional coordinates put every atom within 0.04 Å of its measured place."], "notes_on_the_results": {"notes": ["Relaxed CaSi₂B₂O₈: space group Pnma, 52 atoms in the primitive cell, 10.57 Å³ per atom, 2.97 g/cm³", "Neighbours: Ca has 7 O at 2.39 to 2.49 Å [2 more O at 3.03 Å]. Si has 4 O (3 at 1.63 and 1 at 1.64 Å) [SiO₄ tetrahedron, angles 105 to 111°]. B has 4 O at 1.46 to 1.50 Å. O1 has 2 B at 1.46 Å (130° apart) and 1 Ca at 2.39 Å. O2 has 2 Si at 1.63 Å (135° apart). O3, O4 and O5 have 1 B at 1.47 to 1.50 Å, 1 Si at 1.63 to 1.64 Å (B–O–Si 126 to 132°) and 1 Ca at 2.45 to 2.49 Å. The shortest Si–Si distance is 3.01 Å and Ca–Si 3.41 Å.", "Formation energy: −2.806 eV per atom, from fcc Ca (space group Fm-3m), Si (space group Fd-3m), α-rhombohedral B (space group R-3m) and O₂ molecules.", "Magnetism: no moments survive from a start with parallel spins.", "Band gap (PBE+D3): 5.80 eV, direct, at Γ."]}, "run_times": {"this_calculation": ["The learned potential PET-MAD, first guess at the structure, which DFT may not use (52 atoms): 14 s on 4 vCPUs (Intel Xeon).", "PBE+D3 single point, 2 runs (52 atoms): 12 s (96 k-points) and 41 s (3×3×3 k-mesh, spin-polarised) on 16 vCPUs.", "PBE+D3 relaxation (52 atoms, 3×3×3 k-mesh, 6 steps): 10 s on 16 vCPUs (AMD EPYC).", "PBE+D3 single point with band energies (52 atoms, 3×3×3 k-mesh, bands at 42 k-points): 16 s on 16 vCPUs (AMD EPYC).", "PBE+D3 single point with band energies (52 atoms, 3×3×3 k-mesh, bands at 4 k-points): 13 s on 4 vCPUs (AMD EPYC).", "s-dftd3, D3 dispersion energies at several volumes (52 atoms): 1 s on 4 vCPUs (AMD EPYC).", "Together these used 23 vCPU-minutes."]}}